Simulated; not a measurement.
{"formula": "K2TeBr6", "space_group": "P4/mnc", "property": "band gap under pressure", "method": {"name": "r²SCAN+rVV10, from cells of slightly less and more volume with the shape and atoms relaxed, at 0 K", "program": "dft", "known_error": "In our tests of r²SCAN on nine mostly stiff crystals without moments, the gap's dE/d ln V was on average 1.0 eV from the measured one and its dE/dP 7 meV per GPa, though a soft crystal's error per GPa can be many times that."}, "notes": ["The slopes leave out spin–orbit coupling, which can change them.", "The remaining notes are on the crystal's structure and ground state.", "A real form can lie above another if it is made at high pressure or temperature. DFT can also misrank two forms, as r²SCAN puts rutile above anatase, and hcp Co above bcc.", "The gap of a halide in r²SCAN+rVV10 is typically 25 to 35% too narrow, by our tests.", "With spin–orbit coupling a gap in r²SCAN+rVV10 is usually too narrow, so it needn't be nearer the real one than the gap without."], "caution": "Some of these results are doubtful; see the notes after them.", "structure": {"cell": {"a": 7.317, "c": 11.037}, "sites": [["K", "4d", 0, 0.5, 0.25], ["Te", "2a", 0, 0, 0], ["Br", "4e", 0, 0, 0.2464], ["Br", "8h", 0.1979, 0.3129, 0]], "relaxed_in": "r²SCAN+rVV10", "starting_structure": "a calculated one from the Materials Project"}, "values": {"gap_slope_with_pressure_meV_per_GPa": -103, "gap_slope_with_log_volume_eV": 1.71, "least_direct_gap_slope_with_log_volume_eV": 0.72, "hydrostatic_bulk_modulus_GPa": 16.6}, "ground_state": {"method": "r²SCAN+rVV10", "program": "dft", "energy_above_hull_meV_per_atom": 8, "band_gap_eV": 2.29, "band_gap_with_spin_orbit_eV": 2.12, "magnetic_order": "none"}, "notes_on_the_results": {"notes": ["With 2% less and more volume (steps of 0.02 in ln V), and the shape and atoms relaxed, the pressure changes by +0.35 and −0.31 GPa, which is a bulk modulus of 16.6 GPa. Each 1% of volume changes a by 0.39% and c by 0.23%.", "The r²SCAN+rVV10 gap changes by −34 meV when squeezed and by +34 meV when stretched, so dE/d ln V is 1.71 eV and dE/dP is −102.5 meV per GPa.", "The least direct gap changes by −14 meV when squeezed and by +15 meV when stretched, so its dE/d ln V is 0.72 eV and its dE/dP is −43.4 meV per GPa.", "A small strain leads to a lower energy, so the structure may be unstable, and these results are for it with its symmetry kept.", "A slope of under 1 eV in the volume is within the method's error, so even its sign is unsure.", "The remaining notes are on the crystal's structure and ground state.", "The crystal lies 8 meV per atom above another structure of this formula, a measured one (COD 2107057) in space group P2_1/c."]}, "run_times": {"this_property": ["r²SCAN+rVV10 relaxation in a fixed cell, 7 runs (18 atoms, 64 k-points): from 9 s (1 step) to 17 s (4 steps) on 16 vCPUs (AMD EPYC), summing to 87 s.", "r²SCAN+rVV10 single point with band energies, 3 runs (18 atoms, bands at 21 k-points): from 7 s (18 k-points) to 9 s (36 k-points) on 16 vCPUs (AMD EPYC), summing to 24 s.", "Together these used 30 vCPU-minutes."]}}